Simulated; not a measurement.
{"property": "the formation energy and dipole of a step, from a vicinal face", "crystal": "hcp Co", "terrace": "(10-10)", "step": "the step along [0001]", "vicinal_face": "(6-1-50)", "PBEsol_sizes_ang": {"terraces' width": 13.5, "step's period": 3.96, "step's height": 2.13}, "series": ["The step along [0001] on Co(10-10), by the terraces' width", "The step along [0001] between (10-10) terraces, on the (6-1-50) faces of hcp crystals, by the crystal"], "method": "Plane-wave PAW DFT in VASP 6.6.1, in r²SCAN+rVV10, PBEsol, RPBE and LDA, with the dataset Co (made for PBE), a cutoff of 400 eV and 0.3 eV of first-order Methfessel–Paxton smearing, from which the energies are extrapolated to none. In rVV10, b is 11.95. PBEsol relaxed the atoms, keeping their symmetry, until no force passed 0.009 eV/Å, with rough real-space projectors and 16 k-points in the whole zone. Each method's energy is a single point on that structure, stretched to the method's own bulk lattice, on 72 k-points in PBEsol and as dense a mesh in the others. Each slab's energy includes a small correction for the truncation of its Ewald sum. The runs began ferromagnetic, with collinear spins. There is no spin–orbit, zero-point or thermal term. No reconstruction was tried, though some real faces and edges have one.", "definitions": "A vicinal face is a regular staircase of terraces and steps, each one layer high. The step's energy is the face's energy less that of its terraces, for each period or length of step, so it includes the steps' interaction at this spacing. The terraces' part is read from a straight line through the energies of relaxed flat slabs of 4 to 12 layers, whose single points have 1092 k-points, at as many Co atoms for the area projected on the terrace. That fit, and the mean that gives the terrace's work function, weight the thicker slabs more. A layer is a close pair of atomic planes, and the terrace ends in a whole pair. The edge can end at different rows of atoms, and 2 such endings are given, from the lowest in PBEsol up. The dipole is the fall in the work function from the flat terrace's, times the face's area for each period of step and the vacuum's permittivity, and is positive with its positive end outward. Each slab was cut from the bulk crystal with a centre of inversion, so that its two faces are alike, and no atom is held. Lengths are in Å, and atoms are listed from the outermost in. Neighbours are those within 2.92 Å as cut. An atom's move and the mean change in its distances to them are from the slab as cut. Its d centre is the mean energy of its filled d states, relative to the Fermi level. Its moment is that within its PAW sphere.", "known_errors": "This method missed our check against 13 measured step energies, some of which are free energies at high temperature. r²SCAN+rVV10's median error was 17% (PBEsol 11%, LDA 14%, RPBE 41%), within our mark of 20%, but only 61% of clearly different pairs came in the right order, where we asked for 80%. Its eight values on Cu, Ag, Pt and Pb were all within 20%, and two on TiN(100) within 31%. On Nb(110) it was five times the measured value, whose surface probably held oxygen. Its dipoles were 28% under the measured one on Cu(111), and 76% under on Pt(111). In PBEsol tests, steps' energies on Cu(111), Cu(100), Ru(0001), Mo(110) and Ir(111) stayed within ±1.5% in slabs 16 to 24 Å thick. Al's were up to 17% higher at 18 Å than at 24 Å with a denser k-mesh and wider smearing, and their dipoles were up to 3.5 times as large, or of the other sign. From 24 to 36 Å, four of Al's then stayed within ±3%, though their dipoles still moved by 10 to 28%. One on Ir(110) varied by ±9% from 18 to 30 Å, one on Pb(100) by ±10% from 18 to 24 Å, and one on Pb(111) by ±13% from 18 to 36 Å. On wide terraces of Cu and Ag, a k-mesh 1.7 times as dense each way moved them by 1 to 3%. Relaxing in each method moved those on Cu, Ru, Mo and TiN(100) by at most 0.5%. None of 13 steps found a lower structure when shaken in a cell twice as long. For cobalt, r²SCAN+rVV10 may be unreliable. Unlike PBEsol, RPBE and the LDA, it puts the fcc crystal below the hcp one in our runs, and its energies of steps on fcc Co(100) are 53 to 71% above PBEsol's.", "endings": [{"ending": "the first, in which the atom with fewest neighbours is Co, with 7", "step_energy_meV_per_period": {"r²SCAN+rVV10": 496, "PBEsol": 630, "RPBE": 486, "LDA": 701}, "step_energy_meV_per_ang": {"r²SCAN+rVV10": 123.8, "PBEsol": 159.1, "RPBE": 119.4, "LDA": 178.8}, "agreement": "The methods agree on its sign, and their range is 37% of their mean.", "changes_in_PBEsol's_energy_per_period_in_numerical_checks": {"a slab about 13 Å thick in place of 18": "+3 meV (0%)", "a k-mesh about 1.25 times as coarse each way": "+3 meV (0%)", "the two flat slabs of the nearest thicknesses in place of the line through all": "+5 meV (1%)"}, "vicinal_face's_surface_energy_J_per_m2": {"r²SCAN+rVV10": 2.789, "PBEsol": 2.847, "RPBE": 2.116, "LDA": 3.124}, "vicinal_face's_work_function_eV": {"PBEsol": 4.71, "RPBE": 4.39, "LDA": 5.0}, "step_dipole_debye_per_period": {"PBEsol": 0.19, "RPBE": 0.173, "LDA": 0.183}, "left_out": "That work function and the dipole aren't given in r²SCAN+rVV10, where the runs met their tolerance on the energy before the densities had settled enough for those.", "change_in_PBEsol's_dipole_on_the_thinner_slab": "+0.001 debye (0%)", "in_PBEsol": {"missing_neighbours_per_period_beyond_the_terraces'": 3.0, "estimate_from_the_terrace's_energy_and_square_roots_of_neighbour_counts_meV_per_period": 916, "fall_in_the_step's_energy_by_relaxation_meV_per_period": 57, "slab": {"face": "(6-1-50)", "atoms": {"Co": 94}, "thickness_in_the_terrace's_layers": 8.5, "cell_ang": [[3.961, 0.0, 0.0], [0.0, 13.663, 0.0], [0.0, 0.0, 30.1]], "upper_face's_atoms_that_lack_neighbours": ["Co at 2.97 7.28 23.96; 7 neighbours; moved by +0.00 +0.01 -0.12; bonds -2.1%; d centre -2.13 eV; 1.84 μB", "Co at 2.97 4.85 23.61; 8 neighbours; moved by +0.00 +0.00 -0.09; bonds -1.3%; d centre -2.06 eV; 1.76 μB", "Co at 0.99 8.52 23.50; 7 neighbours; moved by +0.00 -0.07 -0.07; bonds -2.2%; d centre -2.17 eV; 1.87 μB", "Co at 2.97 2.43 23.25; 8 neighbours; moved by +0.00 +0.01 -0.07; bonds -1.2%; d centre -2.04 eV; 1.77 μB", "Co at 0.99 6.15 23.19; 10 neighbours; moved by +0.00 -0.02 -0.01; bonds -0.7%; d centre -2.20 eV; 1.67 μB", "Co at 2.97 0.01 22.87; 8 neighbours; moved by +0.00 +0.01 -0.06; bonds -1.2%; d centre -2.05 eV; 1.78 μB", "Co at 0.99 3.73 22.82; 10 neighbours; moved by +0.00 -0.01 +0.01; bonds -0.4%; d centre -2.11 eV; 1.64 μB", "Co at 2.97 11.24 22.53; 8 neighbours; moved by +0.00 +0.00 -0.02; bonds -1.0%; d centre -2.09 eV; 1.81 μB", "Co at 0.99 1.31 22.44; 10 neighbours; moved by +0.00 -0.01 +0.01; bonds -0.4%; d centre -2.11 eV; 1.65 μB", "Co at 2.97 8.83 22.21; 11 neighbours; moved by +0.00 +0.02 +0.03; bonds -0.5%; d centre -2.24 eV; 1.60 μB", "Co at 0.99 12.56 22.08; 10 neighbours; moved by +0.00 +0.00 +0.03; bonds -0.3%; d centre -2.12 eV; 1.66 μB", "Co at 0.99 10.16 21.72; 11 neighbours; moved by +0.00 +0.03 +0.05; bonds -0.1%; d centre -2.15 eV; 1.58 μB"]}}}, {"ending": "the second, in which the atom with fewest neighbours is Co, with 5", "step_energy_meV_per_period": {"r²SCAN+rVV10": 1019, "PBEsol": 1104, "RPBE": 902, "LDA": 1170}, "step_energy_meV_per_ang": {"r²SCAN+rVV10": 254.6, "PBEsol": 278.8, "RPBE": 221.9, "LDA": 298.6}, "agreement": "The methods agree on its sign, and their range is 25% of their mean.", "changes_in_PBEsol's_energy_per_period_in_numerical_checks": {"a slab about 13 Å thick in place of 18": "+1 meV (0%)", "a k-mesh about 1.25 times as coarse each way": "+8 meV (1%)", "the two flat slabs of the nearest thicknesses in place of the line through all": "+5 meV (0%)"}, "vicinal_face's_surface_energy_J_per_m2": {"r²SCAN+rVV10": 2.942, "PBEsol": 2.988, "RPBE": 2.234, "LDA": 3.266}, "vicinal_face's_work_function_eV": {"r²SCAN+rVV10": 4.57, "PBEsol": 4.6, "RPBE": 4.29, "LDA": 4.89}, "step_dipole_debye_per_period": {"r²SCAN+rVV10": 0.344, "PBEsol": 0.34, "RPBE": 0.326, "LDA": 0.338}, "change_in_PBEsol's_dipole_on_the_thinner_slab": "-0.004 debye (1%)", "in_PBEsol": {"missing_neighbours_per_period_beyond_the_terraces'": 5.0, "estimate_from_the_terrace's_energy_and_square_roots_of_neighbour_counts_meV_per_period": 1564, "fall_in_the_step's_energy_by_relaxation_meV_per_period": 126, "slab": {"face": "(6-1-50)", "atoms": {"Co": 94}, "thickness_in_the_terrace's_layers": 8.5, "cell_ang": [[3.961, 0.0, 0.0], [0.0, 13.663, 0.0], [0.0, 0.0, 30.4]], "upper_face's_atoms_that_lack_neighbours": ["Co at 2.97 8.48 24.22; 5 neighbours; moved by +0.00 -0.01 -0.20; bonds -4.0%; d centre -1.98 eV; 1.90 μB", "Co at 2.97 6.07 23.94; 8 neighbours; moved by +0.00 +0.01 -0.10; bonds -1.4%; d centre -2.08 eV; 1.78 μB", "Co at 2.97 3.66 23.58; 8 neighbours; moved by +0.00 +0.02 -0.08; bonds -1.3%; d centre -2.04 eV; 1.77 μB", "Co at 0.99 7.40 23.53; 9 neighbours; moved by +0.00 +0.02 -0.01; bonds -0.8%; d centre -2.07 eV; 1.68 μB", "Co at 2.97 1.23 23.21; 8 neighbours; moved by +0.00 +0.02 -0.07; bonds -1.1%; d centre -2.04 eV; 1.77 μB", "Co at 0.99 4.97 23.16; 10 neighbours; moved by +0.00 +0.01 +0.01; bonds -0.3%; d centre -2.12 eV; 1.66 μB", "Co at 2.97 12.45 22.83; 8 neighbours; moved by +0.00 +0.00 -0.07; bonds -1.2%; d centre -2.06 eV; 1.78 μB", "Co at 0.99 2.54 22.78; 10 neighbours; moved by +0.00 +0.01 +0.01; bonds -0.3%; d centre -2.11 eV; 1.65 μB", "Co at 2.97 10.03 22.53; 9 neighbours; moved by +0.00 +0.01 +0.01; bonds -1.0%; d centre -2.08 eV; 1.68 μB", "Co at 0.99 0.11 22.41; 10 neighbours; moved by +0.00 +0.00 +0.02; bonds -0.3%; d centre -2.10 eV; 1.66 μB", "Co at 0.99 11.36 22.04; 10 neighbours; moved by +0.00 +0.01 +0.03; bonds -0.3%; d centre -2.12 eV; 1.66 μB", "Co at 0.99 8.97 21.69; 11 neighbours; moved by +0.00 +0.05 +0.06; bonds +0.1%; d centre -2.19 eV; 1.65 μB"]}}}], "terrace's_surface_energy_J_per_m2": {"r²SCAN+rVV10": 2.677, "PBEsol": 2.694, "RPBE": 2.004, "LDA": 2.948}, "terrace's_work_function_eV": {"r²SCAN+rVV10": 4.81, "PBEsol": 4.84, "RPBE": 4.51, "LDA": 5.13}, "bulk_lattices_ang": {"r²SCAN+rVV10": {"a": 2.465, "c": 4.004}, "PBEsol": {"a": 2.454, "c": 3.961}, "RPBE": {"a": 2.514, "c": 4.067}, "LDA": {"a": 2.43, "c": 3.918}}, "bulk_moments_muB": {"r²SCAN+rVV10": 1.8, "PBEsol": 1.59, "RPBE": 1.66, "LDA": 1.51}, "doubts": ["Some of these results are doubtful; see the notes after them."], "notes_on_the_results": {"doubts": ["Of the second ending: The single points leave forces of up to 0.42 eV/Å in r²SCAN+rVV10, so relaxing further in that method would change the energy more than usual."]}, "run_times": ["r²SCAN+rVV10 fit of a bulk lattice, in VASP (2 atoms): 2,502 s on 16 vCPUs (AMD EPYC).", "PBEsol fit of a bulk lattice, in VASP (2 atoms): 775 s on 16 vCPUs (AMD EPYC).", "RPBE fit of a bulk lattice, in VASP (2 atoms): 839 s on 16 vCPUs (AMD EPYC).", "LDA fit of a bulk lattice, in VASP (2 atoms): 757 s on 16 vCPUs (AMD EPYC).", "PBEsol relaxation of a slab, in VASP, which ended unfinished, 2 runs (94 atoms): 7,261 to 7,476 s each on 32 vCPUs (AMD EPYC).", "PBEsol relaxation of a slab, in VASP, 4 runs (68 to 94 atoms): 3,865 to 4,583 s each on 32 vCPUs (AMD EPYC).", "r²SCAN+rVV10 single point of a slab, in VASP, 3 runs (24 to 94 atoms): 30,586 to 43,493 s each on 32 vCPUs (AMD EPYC).", "PBEsol relaxation of a slab, in VASP, 9 runs (8 to 24 atoms): 483 to 14,269 s each on 16 vCPUs (AMD EPYC, Intel Xeon).", "r²SCAN+rVV10 single point of a slab, in VASP, 8 runs (8 to 22 atoms): 2,505 to 25,838 s each on 16 vCPUs (AMD EPYC, Intel Xeon).", "PBEsol relaxation of a slab, in VASP, which ended unfinished (22 atoms): 7,482 s on 16 vCPUs (AMD EPYC).", "single point of a slab in VASP, with no result as it passed its time limit: 36,004 s on 16 vCPUs (AMD EPYC).", "PBEsol single point of a slab, in VASP, 6 runs (68 to 94 atoms): 6,771 to 23,172 s each on 32 vCPUs (AMD EPYC, Intel Xeon).", "PBEsol single point of a slab, in VASP, 9 runs (8 to 24 atoms): 852 to 23,743 s each on 16 vCPUs (AMD EPYC, Intel Xeon).", "RPBE single point of a slab, in VASP, 2 runs (94 atoms): 17,507 to 25,535 s each on 32 vCPUs (AMD EPYC, Intel Xeon).", "RPBE single point of a slab, in VASP, 9 runs (8 to 24 atoms): 1,079 to 11,704 s each on 16 vCPUs (AMD EPYC, Intel Xeon).", "LDA single point of a slab, in VASP, 2 runs (94 atoms): 18,431 to 23,049 s each on 32 vCPUs (AMD EPYC, Intel Xeon).", "LDA single point of a slab, in VASP, 15 runs (8 to 24 atoms): 778 to 13,845 s each on 16 vCPUs (AMD EPYC, Intel Xeon)."]}